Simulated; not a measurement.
{"material": "amorphous Zn₆₃Ga₂₂Si₁₅ oxide", "nominal_atomic_percent": {"Ga": 9.73, "O": 55.75, "Si": 6.64, "Zn": 27.88}, "how_its_cells_were_made": "The learned potential PET-MAD-S 1.6 cooled 6 melts of about 102 atoms (starting temperature 2800 to 3000 K) at 61 to 65 K/ps, with its pressure corrected to DFT's, to 45% of their starting temperature, and then to 300 K in a few ps. VASP, in r²SCAN+rVV10 without spin, then relaxed each glass's atoms and volume at 0 K. Springs kept the hot anions from pairing. So fast a quench leaves more disorder than a real glass has, and the composition may really crystallise or unmix.", "cell": "Number 1 of 6. One cell's values scatter about the glass's.", "atoms_in_the_cell": {"Ga": 10, "O": 57, "Si": 7, "Zn": 28}, "structure": {"method": "A learned potential's quench, last relaxed in r²SCAN+rVV10 by our DFT code.", "cubic_cell_side_angstrom": 10.733, "positions_angstrom": {"Ga": [[3.89, 7.79, 6.63], [6.91, 0.86, 9.39], [1.46, 0.42, 7.71], [10.02, 6.78, 8.15], [7.55, 6.15, 10.52], [9.31, 2.01, 1.14], [5.81, 8.52, 10.21], [5.32, 4.9, 2.54], [4.24, 10.52, 8.26], [9.53, 1.45, 8.92]], "O": [[10.02, 3.16, 8.62], [7.0, 4.52, 3.71], [0.13, 5.47, 9.5], [4.74, 5.85, 4.24], [2.92, 6.93, 9.89], [8.45, 1.27, 10.43], [7.46, 4.37, 9.83], [1.6, 1.68, 6.4], [5.69, 1.83, 10.65], [8.34, 0.33, 8.07], [0.53, 9.96, 6.66], [3.28, 1.98, 1.02], [6.31, 2.16, 8.12], [9.68, 5.3, 6.83], [10.29, 8.99, 1.61], [0.62, 5.65, 2.31], [10.47, 8.45, 9.09], [0.35, 0.54, 9.19], [1.43, 3.3, 10.31], [3.54, 5.06, 1.99], [9.45, 3.77, 1.36], [7.49, 8.14, 10.55], [2.34, 7.89, 2.51], [2.04, 0.09, 3.46], [7.91, 7.07, 4.4], [5.05, 0.37, 6.66], [8.29, 6.52, 8.78], [2.12, 9.71, 10.5], [4.92, 8.74, 1.09], [7.96, 9.63, 5.0], [1.02, 3.1, 3.32], [5.71, 8.08, 6.32], [4.18, 4.59, 9.62], [0.27, 1.13, 1.2], [5.71, 10.14, 9.3], [5.12, 0.4, 2.14], [10.09, 0.63, 4.09], [3.26, 9.05, 7.84], [2.82, 8.04, 5.19], [7.28, 9.6, 2.23], [5.17, 9.1, 3.75], [3.01, 1.1, 8.63], [8.23, 1.76, 2.67], [10.3, 8.2, 4.42], [8.94, 6.41, 1.13], [1.56, 5.36, 4.66], [1.0, 7.04, 7.3], [5.34, 2.95, 2.36], [6.77, 1.72, 5.37], [5.46, 7.0, 9.21], [8.9, 8.02, 6.72], [1.68, 4.13, 7.81], [4.61, 3.05, 6.35], [6.88, 5.19, 6.67], [9.79, 4.39, 4.18], [3.9, 6.09, 7.4], [6.4, 5.73, 1.31]], "Si": [[5.75, 1.9, 6.6], [0.65, 3.98, 9.05], [0.58, 4.64, 3.59], [4.89, 1.79, 1.33], [4.06, 6.12, 9.06], [5.67, 9.62, 2.27], [8.81, 8.23, 5.11]], "Zn": [[0.17, 9.6, 10.59], [2.92, 2.8, 7.22], [9.79, 2.5, 3.8], [8.49, 8.29, 1.41], [2.93, 6.25, 3.47], [0.26, 10.45, 2.59], [5.81, 3.57, 9.64], [1.73, 8.15, 8.84], [5.12, 4.92, 5.97], [9.53, 9.58, 7.74], [8.12, 4.95, 2.21], [6.77, 2.62, 3.69], [0.38, 7.55, 2.66], [8.28, 0.05, 3.52], [8.32, 4.55, 8.1], [3.12, 9.26, 3.7], [0.99, 8.23, 5.81], [10.43, 5.26, 0.62], [0.97, 0.5, 5.09], [6.17, 9.89, 5.63], [6.96, 7.01, 7.48], [1.97, 1.78, 2.44], [1.92, 1.1, 10.48], [6.0, 7.29, 4.4], [2.94, 8.24, 0.73], [2.91, 4.18, 0.47], [0.88, 5.25, 6.44], [8.3, 5.21, 5.26]]}}, "density": {"method": "The volume that VASP's r²SCAN+rVV10 gave after the learned potential's quench.", "known_error": "It was 4% from the measured density (root mean square) in 45 oxide glasses and dense films.", "g_per_cm3": 4.88}, "thermal_conductivity": {"method": "Calculated by the harmonic theory of Allen and Feldman, in r²SCAN+rVV10 without spin, by our plane-wave PAW DFT code. That relaxed the cell's atoms again at its volume, to 0.003 eV/Å, and found its force constants by perturbation theory, at 500 eV and Γ. They were interpolated to 4×4×4 wavevectors, with the long-ranged forces of the Born charges. A mode's diffusivity sums its couplings to the others by the heat flux, and we gave that sum's delta function a Gaussian's standard deviation of 1 meV, which is four spacings of the lower half of the modes. The modes have Bose–Einstein statistics, and the structure is frozen at every temperature. Anharmonicity, the long free paths of sound waves, any electrons' heat and a film's interfaces are left out.", "known_error": "It usually reads low, and it failed its check on films. For about 55 bulk oxide glasses at room temperature, it gave a median 0.8 of the measured value, and 0.65 to 1.1 for eight in ten. About a quarter of those were measured as diffusivities, which we multiplied by our own heat capacities. For 19 oxide and nitride films the median was 0.8 too, but that range was 0.5 to 1.6, and it predicted the changes between one laboratory's films no better than assuming none. In–Zn and In–Ga–Zn oxides read 0.45 to 0.75, and no oxide of Hf or Zr could be checked. Other temperatures are nearly unchecked, and the cold values can be much lower still, as Si₃N₄'s was at 100 K.", "at_300_k_w_per_m_k": 0.715, "along_x_y_and_z_at_300_k_w_per_m_k": [0.724, 0.718, 0.702], "by_temperature_w_per_m_k": {"100 K": 0.428, "150 K": 0.548, "200 K": 0.626, "250 K": 0.678, "300 K": 0.715, "400 K": 0.76, "500 K": 0.786, "600 K": 0.801}}, "dielectric_response": {"method": "Perturbation theory in r²SCAN+rVV10 by our DFT code, on a shifted 2×2×2 mesh, with the ions' part from the harmonic modes at Γ. One soft mode can dominate that part in a cell.", "known_error": "These weren't themselves checked against measurements. In 356 oxide cells both constants were a median 2% above those of a method in VASP, whose static constant erred by about 25% against measured oxides. That one was 1.6 to 1.8 times too high for five of nine films with much La or Zr, and only 0.4 to 0.6 of the four highest measured constants, those of Nb₂O₅, SrTa₂O₆, LaLuO₃ and a bismuth borate.", "electronic_dielectric_constant": 3.51, "static_dielectric_constant": 11.0, "mean_born_charges_e": {"Ga": 2.86, "O": -1.92, "Si": 3.22, "Zn": 2.09}}, "run_times": ["r²SCAN+rVV10 relaxation, perturbation theory with a field and Allen–Feldman sums in our DFT code (102 atoms): 555 s on 16 vCPUs (AMD EPYC)."]}